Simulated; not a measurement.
{"formula": "Rb2Fe(SO4)2·6H2O", "space_group": "P2_1/c", "property": "refractive index and optical absorption", "method": {"name": "r²SCAN+U by independent particles, moved to HSE06's gap, without excitons, local fields, phonons or spin–orbit coupling", "program": "dft", "known_error": "We have no test on magnets, and in our tests on 54 other crystals with direct gaps over 1.2 eV, it missed the refractive index measured below the gap by 3% on average."}, "notes": ["In a magnet one shift for all transitions is crude, and those within an ion's own shell, which colour many such crystals, are missing.", "The onsets share the error of HSE06's gap. In our tests on 44 magnetic insulators of 3d metals, HSE06 missed the measured gap, mostly an edge of absorption, by 0.7 eV on average, and was usually too wide.", "The remaining notes are on the crystal's structure and ground state.", "In our tests on oxides, the gap in r²SCAN with a U missed measured ones by 0.5 eV on average, and was about as often too wide as too narrow.", "r²SCAN+U can choose the wrong magnetic order, or give one to a crystal that really has none."], "caution": "The crystal's structure or ground state is in some doubt; see the notes after the results.", "values": {"refractive_index_at_long_wavelengths": 1.52, "electronic_permittivity": 2.31, "refractive_index_at_589_nm": 1.53, "refractive_index_at_589_nm_by_polarisation": {"nearly perpendicular to the bc plane": 1.52, "along b": 1.53, "at 8° from c": 1.54}, "birefringence_at_long_wavelengths": 0.013, "birefringence_at_589_nm": 0.014, "abbe_number": 74, "onset_of_direct_absorption_at_1_per_μm_eV": 6.47, "onset_above_band_gap_eV": 2.18, "onset_of_direct_absorption_at_10_per_μm_eV": 8.16, "direct_absorption_at_589_nm_per_μm": 0, "efficiency_of_an_ideal_solar_cell_0.5_μm_thick_by_direct_absorption_percent": 0.0}, "measured": ["Measured: refractive index 1.4874 (at 589 nm, middle principal value).", "Measured: refractive index 1.4977 (at 589 nm, greatest principal value).", "Measured: refractive index 1.4917 (single crystal, at 431 nm, least principal value).", "Measured: refractive index 1.4791 (single crystal, at 656 nm, least principal value).", "Measured: refractive index 1.4978 (single crystal, at 431 nm, middle principal value).", "Measured: size of the birefringence 0.0162 (monoclinic Tutton's salt, single crystal, at 589 nm)."], "structure": {"cell": {"a": 6.276, "b": 12.413, "c": 9.172, "beta": 105.29}, "sites": [["Rb", "4e", 0.3458, 0.1507, 0.63], ["Fe", "2a", 0, 0, 0], ["H", "4e", 0.0135, 0.6891, 0.6529], ["H", "4e", 0.0786, 0.5996, 0.7778], ["H", "4e", 0.0952, 0.1282, 0.2485], ["H", "4e", 0.3233, 0.097, 0.2166], ["H", "4e", 0.3249, 0.6449, 0.5273], ["H", "4e", 0.3375, 0.5631, 0.3999], ["S", "4e", 0.2712, 0.6377, 0.097], ["O", "4e", 0.0164, 0.1142, 0.8242], ["O", "4e", 0.0576, 0.6749, 0.1208], ["O", "4e", 0.17, 0.1182, 0.1685], ["O", "4e", 0.2332, 0.5726, 0.9577], ["O", "4e", 0.2985, 0.5689, 0.4967], ["O", "4e", 0.3905, 0.57, 0.2271], ["O", "4e", 0.4118, 0.7322, 0.0877]], "relaxed_in": "r²SCAN+U (U = 2.5 eV on Fe)", "starting_structure": "a measured one from the Crystallography Open Database"}, "ground_state": {"method": "r²SCAN+U", "program": "dft", "energy_above_hull_meV_per_atom": 0, "magnetic_order": "ferromagnetic", "kind_of_order_is_decided_in_this_method": false}, "notes_on_the_results": {"notes": ["Every transition is moved up by 0.63 eV, which makes the least direct gap 4.30 eV, as in HSE06. That is also its band gap, to within 0.02 eV.", "The transition across r²SCAN+U's least direct gap, at Γ, is forbidden or nearly so: its Kane energy 2|p|²/m is under 0.01 eV. No transition at that point up to 3.0 eV higher has a mean Kane energy of 1 eV.", "Direct absorption that is under 1 per μm, but can still matter in a thick piece, begins at the least direct gap of 4.30 eV.", "Some polarisation reaches 1 per μm at 6.44 eV, and each has done so by 6.56 eV. But they don't all reach it at once until 7.30 eV.", "The remaining notes are on the crystal's structure and ground state.", "The magnetic order is undecided, since the lowest states are too close to rank with confidence."]}, "run_times": {"this_property": ["HSE06 single point with band energies (62 atoms, 12 k-points, bands at 8 k-points, spin-polarised): 2.1 min on 32 vCPUs (AMD EPYC).", "r²SCAN+U single point with independent-particle optics, 2 runs (62 atoms, 63 k-points, spin-polarised): 2.5 min (1 k-point for the optics, 107 empty bands) and 23 min (170 empty bands) on 16 vCPUs (AMD EPYC).", "Together these used 7.9 vCPU-hours."]}}